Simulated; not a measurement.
{"formula": "Ta2Pt", "space_group": "Fmmm", "property": "optical response and colour of a metal", "method": {"name": "r²SCAN", "program": "dft", "known_error": "In our tests on 21 metals, its reflectance near 633 nm missed the measured one by 4 percentage points in the median, but by 19 to 28 in copper, TiN and AuAl₂, and in an earlier test by 38 in VN."}, "notes": ["The spectrum is that of independent particles, without local fields or spin–orbit coupling. The free electrons' damping isn't calculated, but taken as 0.1 eV. The transitions between bands are smeared by 0.1 eV, and their lifetimes, which would smooth peaks and dips, are left out.", "A reflectance is a flat surface's at normal incidence, and the colour is that of its mirror reflection in daylight. They and ε are means over polarisations. The film is free-standing and has that mean ε, and the sunlight is AM1.5G. The sphere is far smaller than the wavelength, and a value for a range is a mean over photon energy.", "The lowest plasmon is taken as the first energy at which ε₁ rises through zero with an ε₂ under 2, or under 5 if that zero is sharp. The strongest peak of energy loss can lie far higher. Over 8 eV ε₁ often grazes zero, so the plasmon can be many eV wide, and another zero could have counted. Its energy hasn't been tested against measurement."], "caution": "The crystal's structure or ground state is in some doubt; see the notes after the results.", "values": {"unscreened_plasma_energy_of_free_electrons_eV": 5.77, "least_unscreened_plasma_energy_over_polarisations_eV": 5.28, "polarisation_of_plasmon_and_onset": "along a", "lowest_plasmon_eV": 15.83, "interband_onset_eV": null, "reflectance_percent": {"450 nm": 58, "550 nm": 57, "633 nm": 57, "650 nm": 57}, "permittivity_at_633_nm": {"ε1": 3.6, "ε2": 28}, "interband_ε2": {"0.5 eV": 38, "0.75 eV": 30, "1 eV": 27, "1.25 eV": 31, "1.5 eV": 23, "2 eV": 27, "3 eV": 18, "5 eV": 14}, "colour_CIELAB": {"L*": 80, "a*": -1, "b*": 0, "C*": 1}, "sunlight_absorbed_by_an_opaque_piece_percent": 40, "daylight_through_a_10_nm_film_percent": 16, "width_of_hyperbolic_range_eV": 0.0, "absorption_of_a_small_sphere_in_water_um2_per_um3": {"400 to 700 nm": 11, "700 to 1350 nm": 4.8}, "mean_interband_ε2_from_800_to_2500_nm": 29}, "structure": {"cell": {"a": 3.818, "b": 4.16, "c": 12.739}, "sites": [["Ta", "8i", 0, 0, 0.3384], ["Pt", "4a", 0, 0, 0]], "relaxed_in": "r²SCAN", "starting_structure": "a guess, made by putting other elements into a structure that a learned potential had relaxed, and scaling its cell"}, "ground_state": {"method": "r²SCAN", "program": "dft", "energy_above_hull_meV_per_atom": 70, "magnetic_order": "none"}, "notes_on_the_results": {"notes": ["The free electrons' plasma energy is 5.77 eV (6.6 along a, 5.3 along b and 5.3 along c). The plasmon is given for light polarised along a, where the crystal conducts best. That polarisation's ε₁ first rises through zero at 1.65 eV, but with an ε₂ of 24 that is too damped to count as a plasmon. The lowest zero that is sharp, or has little loss, is the plasmon at 15.83 eV.", "For light polarised along a, the ε₂ of the transitions between bands is already over 1 at 0.3 eV, the lowest energy that is looked at, so no onset is given. A clear window, in which it stays under 1 just above the plasmon, is looked for only where the plasmon lies under 5 eV.", "At 633 nm, depending on the polarisation, it reflects 54% along a, 60% along b and 58% along c, a contrast of 6 points.", "The absorption of a small sphere of it in water has no strong, clear peak between 0.5 and 5 eV, but rises to 35 μm² per μm³ by 5 eV. The sphere's plasmon needs ε₁ near −3.5 and a small ε₂.", "From 4.33 eV to 5.63 eV, ε₁ is negative for one polarisation and positive for another, and that is the widest of several such stretches. But to count as hyperbolic it has to be larger in size than ε₂ in both, and no such range is 0.05 eV wide. Within that stretch it comes nearest at 4.72 eV, where ε is −1.9 + 15i along a, −2.3 + 13i along b and 6.6 + 10i along c.", "The remaining notes are on the crystal's structure and ground state.", "Another structure of this formula, one built by analogy with a form of Nb₂Pt, in space group P4_2/mnm, lies 65 meV per atom below the crystal."]}, "run_times": {"this_property": ["r²SCAN single point with independent-particle optics (3 atoms, 1,125 k-points, 54 bands, k·p interpolation between the k-points): 43 s on 4 vCPUs (AMD EPYC)."]}}